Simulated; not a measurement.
{"material": "P4/mmm MnIr(110) on Pm-3m CoGa(111)", "family": "joints between two conductors", "design": {"substrate": "CoGa", "film": "MnIr", "fit": 1}, "method": "One abrupt interface between two stoichiometric slabs in vacuum, at 0 K, with the film strained to the substrate. Indices are on the axes of each space group's standard setting. Each crystal was relaxed beforehand in r²SCAN+rVV10 in VASP. The learned potential PET-MAD ranked its faces and endings, and with D3 chose the arrangement, and but for magnetic metals and some other magnets set the film's thinning and inner displacements and each slab's far face, which DFT holds as they are. r²SCAN+rVV10 in our DFT code (PAW, 480 eV, dipole correction) relaxed up to 6 Å on each side of the interface, and the same atoms of each slab alone, for up to three pairs of endings. The values are those of the pair with the highest work of separation less the cost of its two cuts, which is the potential's less what the bare slabs gain in DFT.", "check_against_measurements": {"summary": "The works were compared with published values for 30 pairs. The 6 pairs of solid elements, whose values rest on estimated surface energies, were 0.27 J/m² off (root mean square), but the 24 of a metal on a carbide, nitride or boride, mostly measured as liquid drops and then raised by 28% (the median by which the solid metals' calculated surface energies exceed their liquids' measured surface tensions), were 1.3 J/m² too high on average, and their differences hardly beat predicting none (1.15 against 1.26 J/m²). The work functions of 41 faces, nearly all of elements, were 0.31 eV off, and 0.11 eV too low on average. Works between other compounds, and the distance, are unchecked. About a fifth of the library was added after this comparison: most of its magnets, ordered alloys and semimetals, every crystal of over 24 atoms, and those with Pr, Nd or a noble gas.", "properties": {"work of separation": {"bar": "missed, with an error in a change of 1.18 J/m², against a bar of 0.45 and 1.44 for predicting no change", "least_change_taken_as_resolved": "1.45 J/m²"}, "contact potential": {"bar": "missed, with an error in a change of 0.41 eV, against a bar of 0.30 and 0.82 for predicting no change", "least_change_taken_as_resolved": "0.45 eV"}}}, "warnings": ["r²SCAN often makes a magnetic metal's moments too large, as it may MnIr's.", "CoGa is taken to have no magnetic order, and so has no spin here, whether or not r²SCAN would give it a moment.", "Nothing tests how far the two crystals would react in time, or whether this interface could be grown. Other faces, endings or oxygen contents can give very different values."], "substrate": {"formula": "CoGa", "space_group": "Pm-3m", "lattice_lengths_A": [2.836, 2.836, 2.836], "face": "(111)", "cells_in_the_ending": 1, "outer_planes_before_relaxing": "Co, Ga at 0.8 Å, Co at 1.6 Å, Ga at 2.5 Å", "on_the_relaxed_bare_face": "each element's outermost atom lies at a depth of 0.0 Å for Co and 0.5 Å for Ga", "bare_work_function_eV": 4.51}, "film": {"formula": "MnIr", "space_group": "P4/mmm", "lattice_lengths_A": [2.728, 2.728, 3.598], "face": "(110)", "cells_in_the_ending": 1, "outer_planes_before_relaxing": "MnIr, MnIr at 1.9 Å", "on_the_relaxed_bare_face": "each element's outermost atom lies at a depth of 0.0 Å for Mn and 0.1 Å for Ir", "note": "The lattice lengths are the unstrained crystal's, and the bare levels the strained film's.", "bare_work_function_eV": 4.88}, "fit": "2 cells of MnIr(110) on 2 of CoGa(111), with [1-10] along [10-1], in 27.9 Å² and 56 atoms; the film is strained by +3.9% and −3.5% in the plane and −0.2% along its normal", "values": {"work_of_separation_J_per_m2": 4.49, "shortest_distance_across_A": 2.32, "contact_potential_eV": 0.37}, "standard_errors": {"work_of_separation_J_per_m2": 0.08, "contact_potential_eV": 0.22, "shortest_distance_across_A": 0.02}, "definitions": {"work_of_separation_J_per_m2": "The energy to part the interface into two relaxed slabs, with the film still strained.", "shortest_distance_across_A": "The shortest distance between an atom of the substrate and one of the film.", "contact_potential_eV": "The film's work function less the substrate's, on the bare faces that join.", "standard_errors": "Rough allowances for tied endings, a field in a slab, charge in r²SCAN's bands or a semimetal's gap on the k-mesh. They aren't statistical, and leave out the method's own error."}, "search": ["the learned potential PET-MAD, with D3's dispersion, relaxed 32 placings of 2 pairs of endings, and has a work of separation of 5.20 J/m² for this one", "CoGa ends, before relaxing and in one cell of its face, in Co, Ga at 0.8 Å, Co at 1.6 Å, Ga at 2.5 Å", "MnIr ends, before relaxing and in one cell of its face, in MnIr, MnIr at 1.9 Å", "MnIr's (110) is (100) on the fcc-like axes that are often used for it", "the potential has no spin, and was given V in place of Mn", "in the search, magnetic MnIr kept its bulk's structure throughout"], "other_endings": ["in the same DFT with CoGa ending in Ga, Co at 0.8 Å, Ga at 1.6 Å, Co at 2.5 Å, which ranks 0.12 J/m² behind: contact potential −0.08 eV and work of separation 4.33 J/m², with a bare work function of 4.96 eV for CoGa and Ir–Ga nearest across (its joined cell's furthest atom, of Co, moved 0.23 Å)", "another pair of endings ties with the first, in this ranking or in the potential's alone, so its values could have come first"], "bonding": "shortest distance across 2.32 Å (Mn–Co, the film's atom first); contacts within 1.17 times their covalent radii and 0.7 Å of both atoms' shortest: Mn–Co 7.2 per nm² at 2.32–2.36 Å, Ir–Co 14.4 per nm² at 2.52–2.65 Å, Ir–Ga 7.2 per nm² at 2.61 Å, Mn–Ga 7.2 per nm² at 2.73–2.79 Å", "magnetism": ["bulk MnIr is antiferromagnetic, with 3.4 µB on Mn, which came lowest from 6 collinear starts in VASP's r²SCAN before it was relaxed, by 252 meV for each magnetic atom; longer and non-collinear orders weren't tried, and the real crystal's may differ", "in our DFT code's spheres, which differ from VASP's, its magnetic atoms nearest the interface have 3.4 to 3.5 µB on Mn, against 4.0 µB on Mn at the bare face; inside the slab they have 3.4 µB on Mn", "MnIr's cells are counted as magnetic ones, and its slab's moments needn't cancel", "with spins started as in the bulk, the joined cell has −3.4 µB, and its parts 0.2"], "moments_of_the_structures_atoms_bohr_magnetons": [-0.0, -0.74, 0.01, 0.74, 0.0, 0.29, 0.0, -0.88, -0.0, 0.18, 0.01, 0.97, 0.02, -0.69, 0.02, -1.29, -0.0, 0.71, -0.01, -0.74, -0.0, -0.34, -0.0, 0.87, 0.0, -0.01, 0.01, -0.82, 0.02, -0.99, 0.02, -0.9, 0.13, -3.84, 3.49, 0.1, 0.05, -3.38, 3.45, -0.06, -0.08, -3.48, 3.4, -0.11, 0.12, -3.84, 3.49, 0.1, 0.05, -3.37, 3.45, -0.06, -0.05, -3.51, 3.48, -0.07], "structure": {"cell_A": [[4.01, 0.0, 0.0], [0.0, 6.946, 0.0], [0.0, 0.0, 38.4]], "symbols": "Ga Co Ga Co Ga Co Ga Co Ga Co Ga Co Ga Co Ga Co Ga Co Ga Co Ga Co Ga Co Ga Co Ga Co Ga Co Ga Co Ir Mn Mn Ir Ir Mn Mn Ir Ir Mn Mn Ir Ir Mn Mn Ir Ir Mn Mn Ir Ir Mn Mn Ir", "substrate_atoms": 32, "positions_from_the_learned_potential_A": [[2.01, 3.47, 7.49], [4.01, 2.31, 8.35], [2.0, 1.16, 9.01], [2.0, 3.47, 9.97], [4.01, 2.31, 10.73], [2.0, 1.16, 11.56], [2.0, 3.47, 12.38], [0.0, 2.32, 13.18], [2.01, 1.16, 14.0], [2.0, 3.47, 14.79], [0.01, 2.32, 15.64], [2.02, 1.16, 16.43], [1.99, 3.48, 17.19], [4.0, 2.32, 18.08], [1.88, 1.19, 19.0], [3.87, 0.03, 19.5], [0.0, 6.94, 7.49], [2.0, 5.79, 8.35], [4.01, 4.63, 9.01], [4.01, 6.94, 9.97], [2.0, 5.79, 10.73], [4.01, 4.63, 11.56], [4.01, 6.95, 12.38], [2.01, 5.79, 13.18], [0.0, 4.63, 14.0], [0.0, 6.95, 14.79], [2.0, 5.79, 15.64], [4.0, 4.63, 16.43], [0.02, 0.0, 17.19], [2.02, 5.79, 18.08], [0.13, 4.66, 18.99], [2.15, 3.5, 19.5], [1.01, 5.14, 30.91], [3.01, 3.4, 30.91], [1.01, 3.4, 28.99], [3.01, 5.14, 28.99], [1.01, 5.14, 27.06], [3.01, 3.4, 27.06], [1.01, 3.4, 25.14], [3.01, 5.14, 25.14], [1.01, 5.14, 23.21], [3.01, 3.4, 23.21], [1.01, 3.4, 21.29], [3.01, 5.14, 21.29], [1.01, 1.67, 30.91], [3.01, 6.88, 30.91], [1.01, 6.88, 28.99], [3.01, 1.67, 28.99], [1.01, 1.67, 27.06], [3.01, 6.88, 27.06], [1.01, 6.88, 25.14], [3.01, 1.67, 25.14], [1.01, 1.67, 23.21], [3.01, 6.88, 23.21], [1.01, 6.88, 21.29], [3.01, 1.67, 21.29]], "relaxed_positions_A": [[2.01, 3.47, 7.49], [4.01, 2.31, 8.35], [2.0, 1.16, 9.01], [2.0, 3.47, 9.97], [4.01, 2.31, 10.73], [2.0, 1.16, 11.56], [2.0, 3.47, 12.38], [0.0, 2.32, 13.18], [2.01, 1.16, 14.0], [2.01, 3.46, 14.81], [0.0, 2.31, 15.66], [2.01, 1.14, 16.5], [1.98, 3.48, 17.24], [3.94, 2.31, 18.11], [1.72, 1.22, 19.13], [3.64, -0.02, 19.6], [0.0, 6.94, 7.49], [2.0, 5.79, 8.35], [4.01, 4.63, 9.01], [4.01, 6.94, 9.97], [2.0, 5.79, 10.73], [4.01, 4.63, 11.56], [4.01, 6.95, 12.38], [2.01, 5.79, 13.18], [0.0, 4.63, 14.0], [-0.0, 6.94, 14.82], [2.0, 5.78, 15.66], [4.0, 4.62, 16.47], [0.02, -0.02, 17.25], [2.05, 5.83, 18.17], [0.21, 4.63, 19.08], [2.26, 3.48, 19.56], [1.01, 5.14, 31.09], [3.02, 3.4, 31.09], [1.01, 3.4, 29.17], [3.02, 5.14, 29.17], [1.01, 5.14, 27.24], [3.02, 3.4, 27.24], [1.01, 3.4, 25.29], [3.01, 5.14, 25.3], [1.01, 5.14, 23.35], [3.01, 3.41, 23.36], [0.94, 3.39, 21.47], [3.02, 5.13, 21.34], [1.01, 1.67, 31.09], [3.02, 6.87, 31.09], [1.01, 6.87, 29.17], [3.02, 1.67, 29.17], [1.01, 1.67, 27.24], [3.02, 6.87, 27.24], [1.01, 6.87, 25.3], [3.02, 1.66, 25.3], [1.02, 1.66, 23.35], [3.03, 6.88, 23.35], [1.09, 6.86, 21.45], [3.02, 1.68, 21.35]], "largest_force_eV_per_A": 0.079}, "run_times": ["structure search with the learned potential PET-MAD and D3 (56 atoms): 90 s on 16 vCPUs (AMD EPYC).", "r²SCAN+rVV10 relaxation of a slab in our DFT code, 5 runs (24 to 56 atoms): 26 to 815 s each on 16 vCPUs (AMD EPYC, Intel Xeon).", "r²SCAN+rVV10 single point of a slab in our DFT code, 5 runs (24 to 56 atoms): 54 to 936 s each on 16 vCPUs (AMD EPYC, Intel Xeon).", "r²SCAN+rVV10 relaxation of a slab in our DFT code (56 atoms): 9,805 s on 16 vCPUs (AMD EPYC)."]}